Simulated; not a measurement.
{"material": "amorphous Sb₂₄Se₂₈Te₂₈S₂₀", "nominal_atomic_percent": {"S": 20.0, "Sb": 24.0, "Se": 28.0, "Te": 28.0}, "how_its_cells_were_made": "A learned potential (a NEP) cooled 6 melts of about 100 atoms (starting temperature 1200 K) at 0.7 K/ps, under 0.3 GPa, and another, PET-MAD, annealed them. VASP, in r²SCAN+rVV10 without spin, then relaxed each glass's atoms and volume at 0 K. The melts were cooled under a load, which was chosen to bring six trial glasses near their measured densities. So fast a quench leaves more disorder than a real glass has, and the composition may really crystallise or unmix.", "cell": "Number 6 of 6. One cell's values scatter about the glass's.", "atoms_in_the_cell": {"S": 20, "Sb": 24, "Se": 28, "Te": 28}, "structure": {"method": "A learned potential's quench, last relaxed in r²SCAN+rVV10 by our DFT code.", "cubic_cell_side_angstrom": 14.505, "positions_angstrom": {"S": [[0.76, 1.88, 3.26], [2.15, 8.08, 13.52], [1.35, 5.71, 5.83], [13.94, 6.99, 3.35], [12.55, 7.0, 12.55], [12.21, 1.93, 12.15], [10.21, 11.55, 6.23], [5.63, 2.26, 1.02], [7.91, 9.7, 11.33], [6.85, 1.48, 12.24], [8.16, 12.74, 13.13], [13.3, 6.26, 9.0], [11.66, 8.77, 0.85], [3.47, 1.23, 12.78], [10.78, 5.25, 1.97], [7.68, 9.39, 6.86], [9.03, 2.59, 0.23], [9.74, 7.11, 10.07], [6.93, 5.39, 1.68], [3.88, 4.66, 13.35]], "Sb": [[4.66, 0.43, 7.25], [7.19, 12.02, 10.91], [2.46, 3.27, 4.56], [3.52, 9.77, 10.52], [1.71, 7.57, 4.08], [11.38, 9.18, 12.85], [8.58, 10.18, 4.69], [6.61, 9.66, 13.4], [13.52, 3.55, 2.7], [7.0, 3.86, 14.12], [14.23, 7.73, 10.85], [4.06, 6.84, 0.02], [12.66, 0.65, 10.02], [5.42, 0.3, 14.01], [10.74, 4.27, 14.21], [8.91, 6.83, 1.39], [2.58, 3.33, 0.45], [11.16, 13.32, 4.84], [9.84, 14.44, 12.6], [4.87, 2.21, 10.99], [11.39, 7.7, 8.33], [12.35, 4.13, 10.89], [13.43, 6.19, 5.64], [1.72, 13.44, 9.1]], "Se": [[1.57, 12.74, 13.85], [4.39, 1.26, 4.2], [10.85, 0.72, 6.58], [5.6, 7.34, 4.5], [9.19, 6.18, 13.35], [0.31, 4.65, 14.28], [4.96, 11.51, 12.48], [12.34, 9.54, 9.89], [12.62, 3.77, 5.17], [6.13, 2.63, 7.89], [4.1, 11.99, 2.26], [1.3, 9.49, 5.99], [5.6, 7.46, 12.52], [5.07, 10.9, 8.82], [7.04, 13.62, 7.05], [2.98, 4.92, 2.51], [13.83, 10.18, 13.04], [12.98, 2.9, 8.71], [11.54, 12.58, 11.59], [9.17, 3.45, 10.86], [2.22, 1.97, 7.41], [11.2, 12.78, 0.51], [1.32, 11.24, 10.42], [11.76, 1.69, 2.07], [0.77, 0.75, 10.92], [2.29, 3.52, 9.22], [13.89, 13.08, 7.86], [4.72, 14.37, 9.82]], "Te": [[10.3, 7.83, 4.39], [8.5, 5.95, 5.42], [14.27, 0.14, 5.87], [14.35, 0.07, 13.35], [3.19, 10.07, 0.51], [8.66, 14.31, 3.43], [12.46, 10.35, 3.49], [13.06, 13.98, 1.75], [3.3, 12.18, 6.52], [5.27, 4.4, 6.32], [10.13, 12.26, 9.46], [0.78, 10.18, 2.21], [6.63, 12.72, 4.79], [14.05, 8.33, 0.35], [13.32, 10.01, 6.09], [9.42, 11.42, 1.98], [10.27, 4.53, 7.03], [9.44, 0.52, 9.71], [0.63, 4.71, 11.73], [6.24, 9.28, 2.98], [8.52, 5.19, 9.22], [1.78, 13.24, 4.49], [5.34, 8.8, 6.75], [6.19, 3.08, 3.94], [2.87, 14.0, 1.19], [2.49, 7.71, 8.44], [8.82, 1.86, 5.3], [3.96, 5.53, 9.29]]}}, "density": {"method": "The volume that VASP's r²SCAN+rVV10 gave after the learned potential's quench.", "known_error": "It was about 4% under the measured density in 32 chalcogenide glasses and films.", "g_per_cm3": 5.09}, "thermal_conductivity": {"method": "Calculated by the harmonic theory of Allen and Feldman, in r²SCAN+rVV10 without spin, by our plane-wave PAW DFT code. That relaxed the cell's atoms again at its volume, to 0.003 eV/Å, and found its force constants by perturbation theory, at 300 eV and Γ. They were interpolated to 4×4×4 wavevectors. The long-ranged forces of the Born charges are left out in this cell, where the filled and empty levels at that k-point, which may be a defect's, lie within 0.5 eV, and the levels there are smeared by 0.05 eV. A mode's diffusivity sums its couplings to the others by the heat flux, and we gave that sum's delta function a Gaussian's standard deviation of 0.33 meV, which is four spacings of the lower half of the modes. The modes have Bose–Einstein statistics, and the structure is frozen at every temperature. Anharmonicity, the long free paths of sound waves, any electrons' heat and a film's interfaces are left out.", "known_error": "It usually reads low, and it failed its check on changes. For about 35 chalcogenide glasses and films at room temperature, it gave a median of about 0.75 of the measured value, and 0.6 to 1.15 for eight in ten. Most bulk selenides read about 0.7, as did Ge₂Sb₂Te₅, the best-measured film, while one laboratory's films and two Te-rich glasses mostly read high. It followed the changes among bulk Ge–Ga–Se glasses, but among like tellurides it did worse than assuming none. Other temperatures are unchecked, and many such glasses soften or crystallise below 600 K.", "at_300_k_w_per_m_k": 0.153, "along_x_y_and_z_at_300_k_w_per_m_k": [0.159, 0.153, 0.146], "by_temperature_w_per_m_k": {"100 K": 0.141, "150 K": 0.148, "200 K": 0.151, "250 K": 0.152, "300 K": 0.153, "400 K": 0.154, "500 K": 0.154, "600 K": 0.154}}, "run_times": ["r²SCAN+rVV10 relaxation, perturbation theory and Allen–Feldman sums in our DFT code (100 atoms): 969 s on 16 vCPUs (AMD EPYC)."]}